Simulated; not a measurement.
{"step": "Ti(N(CH3)2)2Cl* → Ti(N(CH3)2)Cl* + N(CH3)2*", "face": "γ-TiAl(110)", "about": "Part of a network of reactions for the thermal atomic layer deposition of TiAl on itself. The slab was cut from the crystal at rev-vdW-DF2's lattice (a = 2.808, c = 4.064 Å), and is 8.4 Å thick, with its lowest 57% of atoms held and Al outermost. Its indices are those of the usual four-atom cell, whose a is √2 times that one. In rev-vdW-DF2 it had the lowest surface energy, by only 1 to 3%, of 8 endings of 5 low-index faces that aren't polar, each in its smallest cell, at chemical potentials midway between those of the film's equilibria with its two neighbouring solids. In rev-vdW-DF2's tests of this slab with Cl, CO and an adatom, a finer k-mesh than the energies' moved an energy of adsorption by up to 0.02 eV (1.3%), a wider cell (where the site was the same) by 0.02 eV (1.4%), and more held layers by 0.09 eV (6.0%), where the percentages are of those energies' mean size. The film is taken to be this form of the crystal, though it may grow in another, or be amorphous. The clean slab has no moment in rev-vdW-DF2, but r²SCAN+rVV10 has a magnetic state that is 5 meV an atom lower, which isn't used.", "method": "Plane-wave PAW DFT in our DFT code. rev-vdW-DF2 made the structures and vibrations, from starts that learned potentials proposed, and r²SCAN+rVV10, optB88-vdW and RPBE are single points on those structures. optB88-vdW is close kin to rev-vdW-DF2, so their agreement shows little, and RPBE has no dispersion, so it binds large fragments too weakly. A star marks what is adsorbed. Each fragment is alone in its cell on a clean face, where a film that grows is crowded and rough. Energies are electronic, with no zero-point energy unless they say so. The slab is Al48Ti36, with its lowest 48 atoms held, in a cell of 1.37 nm² by 25 Å, with a dipole correction. Its k-mesh is 2×2 shifted for structures and 3×3 for energies, which are extrapolated from a Gaussian smearing of 0.2 eV. Each energy had a search for lower electronic states. rev-vdW-DF2's also tested for a magnet, and the other methods have spin only where it found one. Wavenumbers are with the slab held still, so by the reduced mass the stretch of a bond to one of its atoms is too low, by up to about half where that atom is much the lighter. Reactants and products are each at their lowest found, and apart, from runs that aren't among those timed here. Atoms count as bonded within 1.22 times the sum of their covalent radii plus 0.1 Å, and hollows of different stacking aren't told apart.", "search": "The learned potential PET-MAD began 18 scans and 40 guesses with the bonds half made, and refined the lowest, which it also tried at 24 other places. Another learned potential climbed from 32 copies of the lowest tops. DFT tried 2 of the lowest paths, and a lower one may exist. Moves between sites and conformers are taken to be faster than the step. One calculator jumped between all these structures, which is the likely cause of any warning on its trajectory's energy.", "known_errors": ["Against 15 barriers of small molecules on Ru, Rh, Ir and NiAl, derived from measurements (three are those of functionals that match molecular beams, one of them RPBE), the mean absolute error was 0.41 eV (46% of the mean size) in rev-vdW-DF2, 0.50 (55%) in r²SCAN+rVV10, 0.35 (39%) in optB88-vdW and 0.16 (18%) in RPBE. On average rev-vdW-DF2 put the 7 from the gas 0.56 eV (77%) too low, the 5 splittings on the surface 0.29 eV (31%) too low and the 3 recombinations 0.28 eV (22%) too high. In rev-vdW-DF2, 29 differences between them of over 0.2 eV (0.87 on average) were 58% off, and 86% had the right sign. So rev-vdW-DF2 missed our pass mark (0.2 eV and 25%, with differences under 50% off and 85% right in sign). RPBE met it. Trends between faces are barely tested. No measured case had a halogen, a precursor or a large ligand, or was on Mo or a silicide.", "In all 26 whole reactions that were checked against tabulated enthalpies (of metal halides, carbonyls and RuO₄), all four methods put the way from the gaseous precursor to the film too far uphill, by a mean 1.6 to 1.9 eV a molecule (47% to 57% of the mean size). Their spread doesn't show this error, and how it's shared among the steps is unknown.", "A random 162 steps were searched again on PET-MAD alone, about three times as hard and from another seed. In rev-vdW-DF2 its top was over 0.1 eV lower (about 14% of a typical barrier) in 24, and that much higher in 11. Only 10 of the lower ones were converged saddles that lead to the products, and those were at most 0.5 eV lower.", "As a test of the program alone, VASP made r²SCAN+rVV10 single points on the same structures for 1099 steps of smaller fragments without spin. Its barriers differed from our DFT code's by a mean 0.004 eV (0.6% of their mean size), and by at most 0.03."], "outcome": "The top is a saddle that was converged on DFT's forces, with a negative curvature along its mode. DFT relaxations from its two sides gave the structures before and after it. Those could stop at 0.05 eV/Å, so either may be a shelf and no true minimum.", "top_above_the_reactants_eV": {"rev-vdW-DF2": 0.85, "r²SCAN+rVV10": 0.97, "optB88-vdW": 0.87, "RPBE": 0.86, "range": "0.12 eV, 14% of their mean size (0.12 eV without RPBE)"}, "reaction_energy_eV": {"rev-vdW-DF2": 0.22, "r²SCAN+rVV10": 0.32, "optB88-vdW": 0.24, "RPBE": 0.09, "range": "0.23 eV, 106% of their mean size (0.10 eV without RPBE)", "signs": "agree"}, "rates": {"about": "By transition-state theory, at kT/h over the highest in free energy of the top and the two sides, with no tunnelling, diffusion or count of equivalent paths. Where two fragments meet, a constant is per site, and is to be multiplied by both coverages. The adsorbate's atoms vibrate harmonically on a rigid slab, with imaginary modes and those under 50 cm⁻¹ raised to that, which understates the entropy of what is loosely bound.", "°C": [200, 300, 400], "forward": {"rev-vdW-DF2_zero_point_change_to_the_top_eV": -0.06, "rev-vdW-DF2_prefactor_over_the_top_at_300_°C_per_s": "2.0e+12", "log10_rate_constant_per_s": {"rev-vdW-DF2": [3.8, 5.3, 6.4], "r²SCAN+rVV10": [2.6, 4.3, 5.5], "optB88-vdW": [3.6, 5.1, 6.2], "RPBE": [3.7, 5.2, 6.3], "range": [1.2, 1.0, 0.9], "range_without_RPBE": [1.2, 1.0, 0.9]}}, "backward": {"rev-vdW-DF2_zero_point_change_to_the_top_eV": -0.03, "rev-vdW-DF2_prefactor_over_the_top_at_300_°C_per_s": "6.8e+11", "log10_rate_constant_per_s": {"rev-vdW-DF2": [5.4, 6.6, 7.3], "r²SCAN+rVV10": [5.3, 6.4, 7.2], "optB88-vdW": [5.5, 6.6, 7.3], "RPBE": [3.9, 5.3, 6.3], "range": [1.6, 1.3, 1.0], "range_without_RPBE": [0.2, 0.2, 0.1]}}}, "in_rev-vdW-DF2": {"apart": {"Ti(N(CH3)2)2Cl*": "Ti to 4 Al and 1 Ti; N to 1 Al (×2)", "Ti(N(CH3)2)Cl*": "Ti to 4 Al and 1 Ti; N to 1 Al; Cl to 1 Al", "N(CH3)2*": "N to 2 Al"}, "along_the_path": {"before": {"eV_against_the_top_on_the_structures_mesh": -0.76, "parting_Ti1–N6_Å": 2.1, "bonded": "Ti to 4 Al and 1 Ti; N to 1 Al (×2); Cl to 1 Al"}, "top": {"eV_against_the_top_on_the_structures_mesh": 0.0, "parting_Ti1–N6_Å": 2.87, "bonded": "Ti to 4 Al and 1 Ti; N to 1 Al (×2); Cl to 1 Al"}, "after": {"eV_against_the_top_on_the_structures_mesh": -0.26, "parting_Ti1–N6_Å": 3.88, "bonded": "Ti to 4 Al and 1 Ti; N to 2 Al; N to 1 Al; Cl to 1 Al"}}, "at_the_top": {"bonds_to_the_slab_Å": {"Ti1–Ti(s)": [2.62], "Ti1–Al(s)": [2.82, 2.84, 2.85, 2.86], "N6–Al(s)": [1.95], "N15–Al(s)": [1.99], "Cl20–Al(s)": [2.46]}, "own_bonds_Å": {"Ti1–C2": 2.59, "C2–N6": 1.45, "N6–C7": 1.47, "Ti1–N15": 2.15, "C11–N15": 1.48, "N15–C16": 1.48, "Ti1–Cl20": 2.44}, "bader_charge_e": -1.35, "bader_charges_e": {"Ti1": 1.04, "C2": 0.23, "N6": -1.37, "C7": 0.3, "C11": 0.29, "N15": -1.36, "C16": 0.29, "Cl20": -0.77}, "work_function_eV": {"clean": 4.29, "with_it": 3.73}, "d_band_centre_of_the_bonded_atoms_when_clean_eV": 1.13, "moment_of_the_cell_μB": 0.46, "largest_move_of_a_slab_atom_Å": 0.21, "wavenumbers_cm-1": "109i 78 87 100 108 115 132 155 168 179 192 201 214 217 236 247 257 279 287 293 302 392 459 478 887 891 1017 1020 1059 1070 1089 1102 1113 1122 1197 1198 1349 1381 1392 1406 1416 1417 1424 1431 1435 1439 1448 1453 2709 2763 2873 2876 2887 2901 2920 2937 2937 2978 2993 3005", "structure_Å": "Ti1 0.00 0.00 1.36; C2 -0.61 2.24 2.51; H3 0.26 2.22 1.80; H4 -0.52 1.43 3.28; H5 -0.50 3.19 3.06; N6 -1.86 2.15 1.76; C7 -2.99 2.18 2.70; H8 -3.94 2.16 2.13; H9 -2.97 3.09 3.31; H10 -2.98 1.30 3.37; C11 1.19 -2.48 2.80; H12 0.74 -2.25 3.78; H13 2.07 -3.13 2.98; H14 0.46 -3.04 2.21; N15 1.60 -1.24 2.10; C16 2.56 -0.52 2.96; H17 2.96 0.36 2.44; H18 3.41 -1.18 3.22; H19 2.09 -0.20 3.91; Cl20 -1.79 -1.16 2.55; Ti(s) -0.05 -0.11 -1.26; Al(s) -2.10 -1.50 0.13; Al(s) 2.09 -1.48 0.20; Al(s) -2.12 1.33 0.02; Al(s) 2.11 1.31 -0.05"}}, "doubts": ["Some of these results are doubtful; see the notes after them."], "notes_on_the_results": {"doubts": ["Ti(N(CH3)2)Cl* has a moment, but r²SCAN+rVV10 would make the whole slab a magnet. So that method ran without spin, and its energy includes rev-vdW-DF2's change with spin, of -0.02 eV.", "Ti(N(CH3)2)Cl* has a moment in RPBE that differs from rev-vdW-DF2's by over 2 μB, so that energy may include the slab's own magnetism.", "The top has a moment, but r²SCAN+rVV10 would make the whole slab a magnet. So that method ran without spin, and its energy includes rev-vdW-DF2's change with spin, of -0.03 eV.", "The top has a moment in RPBE that differs from rev-vdW-DF2's by over 2 μB, so that energy may include the slab's own magnetism."]}, "run_times": ["a search for a fragment's poses with the learned potential PET-MAD (104 atoms): 621 s on 16 vCPUs (AMD EPYC).", "a search for a step's saddles with the learned potential PET-MAD (104 atoms): 1,331 s on 16 vCPUs (AMD EPYC).", "rev-vdW-DF2 search for a saddle and its ends in our DFT code, with the learned potential PET-MAD choosing the steps (104 atoms): 1,196 s on 16 vCPUs (AMD EPYC).", "rev-vdW-DF2 relaxation of a slab in our DFT code (84 atoms): 24 s on 16 vCPUs (AMD EPYC).", "rev-vdW-DF2 single point on a slab in our DFT code, with a search for lower electronic states, 3 runs (84 to 104 atoms): 22 to 260 s each on 16 vCPUs (AMD EPYC).", "r²SCAN+rVV10 single point on a slab in our DFT code, with a search for lower electronic states, 2 runs (84 to 104 atoms): 85 to 259 s each on 16 vCPUs (AMD EPYC, Intel Xeon).", "optB88-vdW single point on a slab in our DFT code, with a search for lower electronic states (84 atoms): 35 s on 16 vCPUs (AMD EPYC).", "RPBE single point on a slab in our DFT code, with a search for lower electronic states (84 atoms): 26 s on 16 vCPUs (AMD EPYC).", "searches for saddles and their ends with a learned potential, and not DFT (104 atoms): 37 s on one shared H100.", "rev-vdW-DF2 single point on a slab in our DFT code, with a search for lower electronic states (104 atoms): 479 s on 32 vCPUs (Intel Xeon).", "optB88-vdW single point on a slab in our DFT code, with a search for lower electronic states (104 atoms): 277 s on 32 vCPUs (Intel Xeon).", "RPBE single point on a slab in our DFT code, with a search for lower electronic states (104 atoms): 921 s on 32 vCPUs (Intel Xeon).", "rev-vdW-DF2 force constants of an adsorbate by finite differences in our DFT code, 4 runs (104 atoms): 613 to 1,171 s each on 16 vCPUs (AMD EPYC, Intel Xeon)."]}